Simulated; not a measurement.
{"formula": "BeBr2", "space_group": "Ibam", "property": "relaxed structure and ground state", "method": {"name": "r²SCAN", "program": "dft", "in_general": "The crystal is relaxed with density functional theory in a plane-wave PAW code, using r²SCAN, a meta-GGA functional, with spin. DFT starts from a learned potential's guess (PET-MAD or PET-OMat) where that lies near the starting structure, and from the starting structure too where the guess goes far. A few collinear magnetic orders are tried wherever a moment survives, and the relaxation keeps the starting symmetry unless such an order lowers it. All this is at 0 K, for perfectly ordered crystals, without zero-point energy, spin–orbit coupling, a Hubbard U or long-range dispersion forces."}, "structure": {"cell": {"a": 5.768, "b": 10.746, "c": 5.559}, "sites": [["Be", "4a", 0, 0, 0.25], ["Br", "8j", 0.2077, 0.1117, 0]], "relaxed_in": "r²SCAN", "starting_structure": "a measured one from the Crystallography Open Database", "before_relaxation": {"space_group": "Ibam", "cell": {"a": 5.569, "b": 10.405, "c": 5.543}, "sites": [["Be", "4a", 0, 0, 0.25], ["Br", "8j", 0.2142, 0.115, 0]]}}, "values": {"volume_Å3_per_atom": 28.71, "density_g_per_cm3": 3.25, "formation_energy_eV_per_atom": -1.159, "cohesive_energy_eV_per_atom": 3.31, "band_gap_eV": 5.96, "least_direct_gap_eV": 6.23, "magnetic_order": "none"}, "measured": ["Measured at an unlisted temperature: a = 5.569 Å, b = 10.405 Å and c = 5.543 Å (Zhurnal Neorganicheskoi Khimii 45, 1619, 2000; COD 1526850). The relaxed volume is 7.3% larger. In the measured cell, the relaxed fractional coordinates put every atom within 0.05 Å of its measured place."], "notes_on_the_results": {"notes": ["Relaxed BeBr₂: space group Ibam, 6 atoms in the primitive cell, 28.71 Å³ per atom, 3.25 g/cm³", "Neighbours: Be has 4 Br at 2.19 Å [BeBr₄ tetrahedron, angles 101 to 114°]. Br has 2 Be at 2.19 Å (79° apart). The shortest Be–Be distance is 2.78 Å.", "The strongest bonds, judged by their lengths, form chains, and the shortest contact between those is Br–Br at 4.10 Å.", "Formation energy: −1.159 eV per atom, from hcp Be (space group P6_3/mmc) and solid Br₂ (space group Cmce).", "Magnetism: no moments survive from a start with parallel spins.", "Band gap (r²SCAN): 5.96 eV, indirect, from a point near k = (0.54, 0, 0) to Γ. The least direct gap is 6.23 eV, at Γ. Here k is in the reciprocal axes of the conventional cell."]}, "run_times": {"this_calculation": ["r²SCAN single point (6 atoms, 72 k-points, spin-polarised): 5 s on 4 vCPUs (AMD EPYC).", "r²SCAN relaxation, 2 runs (6 atoms): 5 s (72 k-points, 6 steps) and 6 s (245 k-points, 2 steps) on 4 vCPUs (AMD EPYC).", "r²SCAN single point with band energies, 2 runs (6 atoms, 72 k-points): 4 s (bands at 11 k-points) and 7 s (bands at 77 k-points) on 4 vCPUs (AMD EPYC).", "Together these used 1.8 vCPU-minutes."]}}